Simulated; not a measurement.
{"formula": "SrAcAsSe", "space_group": "R3m", "property": "spin–orbit splittings at the band edges", "method": {"name": "r²SCAN with spin–orbit coupling", "program": "dft", "known_error": "In our tests on 11 semiconductors with no atom heavier than tellurium, r²SCAN's split-off energies were typically 5% under the measured ones (in Carrier and Wei, arXiv:cond-mat/0403409), while its gaps are usually too narrow, and its spin splittings have had only one test against measurement (Sakano et al., arXiv:1205.3005)."}, "notes": ["The bands, and so the gap, were made self-consistent with spin–orbit coupling, with no atom moved.", "Coordinates of k are in the reciprocal axes of the conventional cell.", "The remaining notes are on the crystal's structure and ground state.", "The gap in r²SCAN+rVV10 is typically 20 to 30% too narrow, by our tests."], "values": {"r²SCAN_gap_without_the_coupling_eV": 1.25, "r²SCAN_gap_with_the_coupling_eV": 1.15, "valence_top_at": "Γ", "conduction_bottom_at": "near k = (0.01, 0.5, 1)", "valence_split_off_energy_eV": 0.32, "valence_spin_splitting_meV": 0, "valence_spin_splitting_coefficient_α_eV_Å": "under 0.05", "conduction_spin_splitting_meV": 4, "conduction_spin_splitting_coefficient_α_eV_Å": 0.26}, "structure": {"cell": {"a": 4.505, "c": 21.897}, "sites": [["Sr", "3a", 0, 0, 0], ["Ac", "3a", 0, 0, 0.4929], ["As", "3a", 0, 0, 0.7496], ["Se", "3a", 0, 0, 0.2478]], "relaxed_in": "r²SCAN+rVV10", "starting_structure": "a calculated one from the Alexandria database"}, "ground_state": {"method": "r²SCAN+rVV10", "program": "dft", "energy_above_hull_meV_per_atom": 58, "magnetic_order": "none"}, "notes_on_the_results": {"notes": ["Without the coupling, the valence edge at Γ has three levels within 248 meV. With it, the second pair of levels there lies 121 meV lower than the first, and the third 449 meV lower. That fits one threefold level which the crystal field has split, with a split-off energy of 316 meV, though the levels' orbitals weren't examined.", "Without the coupling, the conduction edge isn't a threefold level that lies clear of the other bands, so it gets no split-off energy.", "Spins at the valence edge: the band's two branches lie within 1 meV of each other. Near Γ they have no splitting that is linear in k, or one with a coefficient under 0.05 eV Å.", "Spins at the conduction edge: the band's two branches lie 3.8 meV apart. The edge lies 0.007 Å⁻¹ from the zone-boundary point k = (0, 0.5, 1), where time reversal makes them meet, and 1.1 meV lower than the band there. Near that point they part by 2αk, with a linear coefficient α of 0.26 eV Å along [1 0 0] and next to nothing across it. The spins keep mostly to one axis, roughly along [1 3 −1]. Their component along it makes up 99% of their squared length, with each direction of k weighted by its splitting squared. The points that are equivalent to it, or nearly, have other axes, and over them all the share is 35%. Rashba's pattern makes up 56% of the spins' squared length, with the same weights."]}, "run_times": {"this_property": ["r²SCAN single point, 2 runs (4 atoms): 11 s (108 k-points) and 16 s (320 k-points) on 4 vCPUs (Intel Xeon).", "r²SCAN single point with band energies, 2 runs (4 atoms, 108 k-points): 10 s (bands at 8 k-points) and 21 s (bands at 68 k-points) on 4 vCPUs (Intel Xeon).", "r²SCAN+SOC single point with band energies (4 atoms, 108 k-points, with a search for the band edges over many further k-points): 43 s on 16 vCPUs (Intel Xeon).", "Together these used 15 vCPU-minutes."]}}